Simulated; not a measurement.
{"material": "HfO2 with La on 18.8% of the cation sites and compensating vacancies on 4.69% of the O sites, stress-free", "series": ["Fluorite oxides with 6 La on cation sites and 3 anion vacancies, in a cell of 32 formula units, stress-free: the host changes", "HfO2 with 6 X on cation sites and 3 anion vacancies, in a cell of 32 formula units, stress-free: the element X changes", "HfO2 with 2n La on cation sites and n anion vacancies, in a cell of 32 formula units, stress-free: the number n changes"], "method": "Plane-wave PAW DFT in our DFT code, with static nuclei, in a neutral periodic cell of 32 formula units, Hf26La6O61. Structures were searched with the learned potential PET-MAD, which also proposed the steps, and relaxed on r²SCAN+rVV10's forces at the k-point (¼, ¼, ¼). Values in r²SCAN, PBEsol and LDA are each relaxed again in that functional, on its own lattice, and HSE06's are single points on the r²SCAN+rVV10 structures. Energies, gaps and charges are taken on four k-points that include Γ, after a search for lower electronic states, which also tries spin in the main method, and in the others if the gap is narrow. A gap is between the last filled and the first empty level there, a defect's included. The smooth cutoff is centred at 570 eV, or 510 eV in HSE06. The cell's edges are free and its angles held, but for the monoclinic phase's own. The polar phase's long axis is a, its polar and spacer layers alternate along b, and its polar axis is c. Space groups are those of the pure oxides. Each phase was tested for a plateau by relaxing its atoms further, towards 0.001 eV/Å, and then its cell if they moved, and any fall of over 0.5 meV per formula unit was kept. The cations are in one fixed quasi-random arrangement. Coordinations are Hoppe's effective ones, with their weighted bond lengths. PET-MAD tried each compensating vacancy or guest anion on each site in turn, separately in each stress-free phase. With several such vacancies that reaches only a few of their arrangements, so a phase's lowest one may lie several to tens of meV per formula unit under the one that is given. The search for the tetragonal phase leans against forms in which Hf and Zr lose their eighth bond, and of two searches for a sevenfold phase, one that keeps it whole is preferred to one that half collapses. Two cells' levels are lined up by the mean electrostatic potential at their O atoms. There is no vibrational, surface or interface energy.", "known_errors": ["The checks against measurements give mean differences, for r²SCAN+rVV10 unless another method is named. Our marks were set beforehand. A value's is in brackets, and changes between compositions or stresses have to be within 50% of their size, with 80% going the right way.", "The polar phase's lattice constants, against measured ones of HfO2 with Ce, Y or Zr and of ZrO2: 0.6% off on 16 values (mark 1%). This met our marks.", "The HSE06 gap, against a film of Hf0.5Zr0.5O2: 6% too high on 1 value (mark 10%). This met our marks.", "The tetragonal phase's energy over the monoclinic's at 0 K, against the heats of that change in hot HfO2 and ZrO2: 28% too high on 2 values (mark 30%); the change is 98% off. This missed our marks.", "Whether the dopants with which one lab found a high remanent polarisation (Y, La, Sr, Ba, Nd, Sm and Er) favour polar over monoclinic HfO2, at 6.25%, more than those with a low one (Al, Ga, In, Mg, Co and Ni): 42 of 42 pairs go the right way. This met our marks. The order within either group wasn't tested.", "Which way HfO2's phases move with more Y, Sr, Ba, Mg or Ce, against experiment: 5 of 6 go the right way. This met our marks. The wrong one is Mg's.", "Other dopants weren't checked, nor the effects of vacancies or strain.", "VASP's r²SCAN+rVV10 differs by 6% on 23 energies (of 36 meV per formula unit on average).", "In undoped crystals, on 33 energies (of 47 meV per formula unit on average), the differences from the RPA are 6% for r²SCAN+rVV10, 33% for r²SCAN, 13% for PBEsol, 35% for LDA and 50% for HSE06.", "A doped cell's stress-free phases are searched twice, the second time harder. So a lower form may remain.", "Another quasi-random arrangement of the dopants changed 84 energies between phases by 24% on average, and 28 meV per formula unit at most."], "doubts": ["Some of these results are doubtful; see the notes after them."], "energy_over_the_polar_phase_meV_per_formula_unit": {"monoclinic (P2₁/c)": {"r²SCAN+rVV10": 16.2, "r²SCAN": 0.8, "PBEsol": 4.3, "LDA": 21.7, "HSE06": -7.5, "methods_agree_on_the_sign": "no"}, "antipolar orthorhombic (Pbca)": {"r²SCAN+rVV10": -29.9, "r²SCAN": -26.9, "PBEsol": -22.6, "HSE06": -22.9, "methods_agree_on_the_sign": "yes among these, but there is no value in LDA"}, "tetragonal (P4₂/nmc)": {"r²SCAN+rVV10": -47.0, "r²SCAN": -44.3, "PBEsol": -43.4, "LDA": -48.6, "HSE06": -45.8, "methods_agree_on_the_sign": "yes"}}, "lowest_of_these": {"r²SCAN+rVV10": "tetragonal", "r²SCAN": "tetragonal", "PBEsol": "tetragonal", "LDA": "tetragonal", "HSE06": "tetragonal"}, "r²SCAN+rVV10_over_the_polar_phase_in_two_other_quasi_random_arrangements_searched_once_meV_per_formula_unit": [{"monoclinic": 1.3, "antipolar": -7.0, "tetragonal": -71.0}, "no polar phase was found"], "changes": {"from": "HfO2, stress-free", "the monoclinic (P2₁/c) phase's energy over the polar phase's, in meV per formula unit": {"r²SCAN+rVV10": 60.4, "r²SCAN": 62.5, "PBEsol": 65.1, "LDA": 71.3, "HSE06": 61.8, "methods_agree_on_the_sign": "yes"}, "the antipolar orthorhombic (Pbca) phase's energy over the polar phase's, in meV per formula unit": {"r²SCAN+rVV10": -10.1, "r²SCAN": -10.9, "PBEsol": -5.9, "HSE06": -9.5, "methods_agree_on_the_sign": "yes among these, but there is no value in LDA"}, "the tetragonal (P4₂/nmc) phase's energy over the polar phase's, in meV per formula unit": {"r²SCAN+rVV10": -128.3, "r²SCAN": -127.0, "PBEsol": -118.7, "LDA": -116.9, "HSE06": -123.0, "methods_agree_on_the_sign": "yes"}, "the polar phase's gap, in eV": {"r²SCAN+rVV10": -0.92, "r²SCAN": -0.84, "PBEsol": -0.7, "LDA": -0.76, "HSE06": -0.91, "methods_agree_on_the_sign": "yes"}, "the polar phase's last filled and first empty levels, in eV": {"HSE06": [0.11, -0.81]}}, "phases": {"polar orthorhombic (Pca2₁)": {"search": "PET-MAD relaxed 523 starts, of which 129 kept this phase, and r²SCAN+rVV10 refined 10.", "r²SCAN+rVV10": {"a_b_c_A": [5.268, 5.168, 5.165], "volume_per_cation_site_A3": 35.15, "by_element": {"La": {"coordination": 7.1, "bond_A": 2.432, "bader_charge_e": 2.15}, "Hf": {"coordination": 6.5, "bond_A": 2.129, "bader_charge_e": 2.71}, "O": {"coordination": 3.2, "bond_A": 2.153, "bader_charge_e": -1.37}}, "mean_anion_shifts_from_fluorite_A": {"tetragonal_along_a": 0.245, "polar_along_c": 0.187, "antipolar_along_c": 0.215}, "rms_shift_from_the_pure_phase_A": 0.35}, "r²SCAN": {"a_b_c_A": [5.287, 5.182, 5.181]}, "PBEsol": {"a_b_c_A": [5.261, 5.162, 5.163]}, "LDA": {"a_b_c_A": [5.212, 5.12, 5.119]}, "gap_eV": {"r²SCAN+rVV10": 4.06, "r²SCAN": 4.14, "PBEsol": 3.68, "LDA": 3.61, "HSE06": 5.23}, "lowest_sites_found": [{"what": "anion vacancy", "bonded_sites": ["Hf", "La", "La"], "nearest_dopant_A": 2.1, "nearest_vacancy_A": 5.2}, {"what": "anion vacancy", "bonded_sites": ["Hf", "Hf", "Hf"], "nearest_dopant_A": 3.5, "nearest_vacancy_A": 5.9}, {"what": "anion vacancy", "bonded_sites": ["Hf", "Hf", "Hf", "La"], "nearest_dopant_A": 2.2, "nearest_vacancy_A": 5.2}]}, "monoclinic (P2₁/c)": {"search": "PET-MAD relaxed 443 starts, of which 168 kept this phase, and r²SCAN+rVV10 refined 18.", "r²SCAN+rVV10": {"a_b_c_A": [5.341, 5.203, 5.265], "angles_deg": [90.0, 90.0, 97.4], "volume_per_cation_site_A3": 36.27, "by_element": {"La": {"coordination": 6.5, "bond_A": 2.397, "bader_charge_e": 2.14}, "Hf": {"coordination": 6.3, "bond_A": 2.12, "bader_charge_e": 2.7}, "O": {"coordination": 3.1, "bond_A": 2.142, "bader_charge_e": -1.36}}}, "r²SCAN": {"a_b_c_A": [5.368, 5.228, 5.275], "angles_deg": [90.0, 90.0, 97.7]}, "PBEsol": {"a_b_c_A": [5.342, 5.211, 5.258], "angles_deg": [90.0, 90.0, 97.8]}, "LDA": {"a_b_c_A": [5.286, 5.162, 5.217], "angles_deg": [90.0, 90.0, 97.7]}, "gap_eV": {"r²SCAN+rVV10": 4.36, "r²SCAN": 4.38, "PBEsol": 3.87, "LDA": 3.84, "HSE06": 5.5}, "last_filled_and_first_empty_levels'_shifts_from_the_polar_phase_eV": {"HSE06": [-0.08, 0.19]}, "lowest_sites_found": [{"what": "anion vacancy", "bonded_sites": ["Hf", "La", "La"], "nearest_dopant_A": 2.1, "nearest_vacancy_A": 2.6}, {"what": "anion vacancy", "bonded_sites": ["Hf", "Hf", "La"], "nearest_dopant_A": 2.2, "nearest_vacancy_A": 2.6}, {"what": "anion vacancy", "bonded_sites": ["Hf", "Hf", "La"], "nearest_dopant_A": 2.2, "nearest_vacancy_A": 6.3}]}, "antipolar orthorhombic (Pbca)": {"search": "PET-MAD relaxed 435 starts, of which 213 kept this phase, and r²SCAN+rVV10 refined 8.", "r²SCAN+rVV10": {"a_b_c_A": [5.294, 5.118, 5.16], "volume_per_cation_site_A3": 34.95, "by_element": {"La": {"coordination": 7.1, "bond_A": 2.441, "bader_charge_e": 2.14}, "Hf": {"coordination": 6.5, "bond_A": 2.127, "bader_charge_e": 2.71}, "O": {"coordination": 3.2, "bond_A": 2.148, "bader_charge_e": -1.37}}}, "r²SCAN": {"a_b_c_A": [5.306, 5.134, 5.176]}, "PBEsol": {"a_b_c_A": [5.282, 5.118, 5.156]}, "gap_eV": {"r²SCAN+rVV10": 4.0, "r²SCAN": 4.1, "PBEsol": 3.55, "HSE06": 5.1}, "last_filled_and_first_empty_levels'_shifts_from_the_polar_phase_eV": {"HSE06": [0.07, -0.07]}, "lowest_sites_found": [{"what": "anion vacancy", "bonded_sites": ["Hf", "La", "La"], "nearest_dopant_A": 2.1, "nearest_vacancy_A": 5.3}, {"what": "anion vacancy", "bonded_sites": ["Hf", "Hf", "Hf"], "nearest_dopant_A": 3.7, "nearest_vacancy_A": 4.8}, {"what": "anion vacancy", "bonded_sites": ["Hf", "Hf", "La"], "nearest_dopant_A": 2.1, "nearest_vacancy_A": 4.8}]}, "tetragonal (P4₂/nmc)": {"search": "PET-MAD relaxed 451 starts, of which 168 kept this phase, and r²SCAN+rVV10 refined 11.", "r²SCAN+rVV10": {"a_b_c_A": [5.228, 5.162, 5.179], "volume_per_cation_site_A3": 34.94, "by_element": {"La": {"coordination": 7.5, "bond_A": 2.446, "bader_charge_e": 2.15}, "Hf": {"coordination": 6.5, "bond_A": 2.132, "bader_charge_e": 2.72}, "O": {"coordination": 3.3, "bond_A": 2.159, "bader_charge_e": -1.37}}, "rms_shift_from_the_pure_phase_A": 0.41, "share_of_Hf_and_Zr_with_eight_bonds_of_those_that_vacancies_allow": 0.12}, "r²SCAN": {"a_b_c_A": [5.245, 5.176, 5.193]}, "PBEsol": {"a_b_c_A": [5.217, 5.157, 5.173]}, "LDA": {"a_b_c_A": [5.168, 5.113, 5.129]}, "gap_eV": {"r²SCAN+rVV10": 4.37, "r²SCAN": 4.39, "PBEsol": 3.86, "LDA": 3.83, "HSE06": 5.53}, "last_filled_and_first_empty_levels'_shifts_from_the_polar_phase_eV": {"HSE06": [0.06, 0.36]}, "lowest_sites_found": [{"what": "anion vacancy", "bonded_sites": ["Hf", "Hf", "Hf", "La"], "nearest_dopant_A": 2.1, "nearest_vacancy_A": 5.4}, {"what": "anion vacancy", "bonded_sites": ["Hf", "Hf", "La", "La"], "nearest_dopant_A": 2.1, "nearest_vacancy_A": 5.4}, {"what": "anion vacancy", "bonded_sites": ["Hf", "Hf", "Hf", "Hf"], "nearest_dopant_A": 4.1, "nearest_vacancy_A": 5.8}]}, "non-polar orthorhombic (Pbcn)": {"search": "PET-MAD relaxed 523 starts, of which 27 kept this phase, and r²SCAN+rVV10 refined 4.", "not_found": "In r²SCAN+rVV10 it relaxed to a structure nearer to the tetragonal phase. It ended 0.54 Å rms from the pure tetragonal phase, with 12 atoms over 0.7 Å from its sites, and 43% of the way to the antipolar phase. That end lies at -42.2 meV per formula unit from the polar phase."}}, "r²SCAN+rVV10_structure_of_the_polar_phase": {"cell_A": [[10.535, 0.0, 0.0], [0.0, 10.337, 0.0], [0.0, 0.0, 10.33]], "fractional_positions": {"La": "0.0059 0.0024 0.0059; 0.2530 0.5158 0.2532; 0.5114 0.2315 0.2565; 0.4947 0.4946 0.5160; 0.4940 0.7611 0.7538; 0.7429 0.4876 0.2361", "Hf": "0.0096 0.0066 0.4842; 0.0066 0.2709 0.2740; 0.9755 0.2486 0.7399; 0.0178 0.5124 0.9905; 0.0068 0.5125 0.4948; 0.9887 0.7443 0.2419; 0.9769 0.7315 0.7344; 0.2389 0.0127 0.2485; 0.2254 0.0128 0.7363; 0.2551 0.2289 0.9801; 0.2547 0.2403 0.4980; 0.2282 0.5155 0.7514; 0.2730 0.7541 0.0073; 0.2404 0.7531 0.5131; 0.5233 0.0154 0.0023; 0.5067 0.0291 0.5278; 0.4760 0.2490 0.7604; 0.5084 0.5113 0.9903; 0.5049 0.7477 0.2470; 0.7380 0.9771 0.2753; 0.7685 0.9779 0.7610; 0.7630 0.2469 0.9853; 0.7589 0.2357 0.4968; 0.7363 0.5066 0.7580; 0.7645 0.7400 0.9930; 0.7518 0.7260 0.4870", "O": "0.1375 0.1654 0.1313; 0.1201 0.1385 0.3752; 0.1158 0.1371 0.6165; 0.1202 0.1530 0.8572; 0.0630 0.4250 0.1671; 0.1329 0.3816 0.4137; 0.0658 0.4048 0.6692; 0.1799 0.4083 0.9297; 0.1315 0.6671 0.1152; 0.1101 0.6483 0.3780; 0.1176 0.6365 0.6187; 0.1069 0.6408 0.8637; 0.0791 0.9127 0.1912; 0.1694 0.9080 0.4166; 0.0815 0.8885 0.6499; 0.1819 0.8992 0.8992; 0.3746 0.1151 0.1134; 0.3664 0.0890 0.3879; 0.3650 0.1294 0.6306; 0.3618 0.1050 0.8658; 0.3690 0.3515 0.3862; 0.3203 0.3622 0.6579; 0.4160 0.3411 0.9394; 0.3986 0.6315 0.1187; 0.3697 0.6808 0.3866; 0.3485 0.6264 0.6359; 0.3548 0.6092 0.8853; 0.3272 0.8541 0.1847; 0.3470 0.8904 0.6160; 0.4262 0.8603 0.9449; 0.6771 0.1177 0.1169; 0.6387 0.1032 0.3960; 0.5902 0.1948 0.6066; 0.6094 0.1547 0.8771; 0.5293 0.4278 0.1651; 0.6467 0.3602 0.4044; 0.5592 0.4254 0.7383; 0.6885 0.4195 0.9593; 0.6384 0.6685 0.1227; 0.6184 0.6276 0.3701; 0.6459 0.6336 0.6260; 0.6274 0.6379 0.8819; 0.5710 0.9194 0.1771; 0.6243 0.8652 0.4101; 0.6009 0.9470 0.6711; 0.6693 0.9015 0.9167; 0.8781 0.1157 0.3553; 0.8726 0.0990 0.6168; 0.8611 0.1214 0.8681; 0.8554 0.2850 0.1511; 0.8956 0.3629 0.4151; 0.8059 0.3380 0.6693; 0.9265 0.3567 0.9034; 0.8939 0.6260 0.1100; 0.8751 0.6219 0.3727; 0.8774 0.5946 0.6222; 0.8671 0.6128 0.8689; 0.8385 0.8676 0.1391; 0.8873 0.8685 0.3904; 0.8268 0.8355 0.6407; 0.9000 0.8587 0.8703"}}, "notes_on_the_results": {"doubts": ["The cell that is listed as the polar phase is strongly distorted, and lies 28% of the way to another variant of itself. The other energies count from it.", "The cell that is listed as the antipolar phase is strongly distorted, and lies 26% of the way to another variant of itself.", "In LDA, the antipolar phase distorted past our own limits for counting it as that phase. It ended 0.36 Å rms from the pure antipolar phase, with 6 atoms over 0.7 Å from its sites, and 26% of the way to another variant of it.", "The cell that is listed as tetragonal is so only on average. It has distorted with the cell's own period, and only 12% of the Hf and Zr that could have eight bonds keep them. An undistorted tetragonal phase would lie higher."]}, "run_times": ["one phase's search with PET-MAD, and its r²SCAN+rVV10 relaxations in our DFT code, 3 runs (93 atoms): 2,764 to 3,727 s each on 4 vCPUs (AMD EPYC).", "one phase's search with PET-MAD, and its r²SCAN+rVV10 relaxations in our DFT code, 17 runs (93 atoms): 1,015 to 6,398 s each on 8 vCPUs (AMD EPYC, Intel Xeon).", "tighter r²SCAN+rVV10 relaxations of the phases in our DFT code, 12 runs (93 atoms): 62 to 714 s each on 8 vCPUs (AMD EPYC, Intel Xeon).", "r²SCAN+rVV10 single points in our DFT code, with a search for lower electronic states and Bader charges (93 atoms): 401 s on 16 vCPUs (AMD EPYC).", "the phases, bands and saddle relaxed again in r²SCAN, in our DFT code, with steps from PET-MAD (93 atoms): 316 s on 8 vCPUs (AMD EPYC).", "tighter r²SCAN relaxations of the phases in our DFT code (93 atoms): 578 s on 8 vCPUs (Intel Xeon).", "r²SCAN single points in our DFT code, with a search for lower electronic states (93 atoms): 251 s on 16 vCPUs (AMD EPYC).", "the phases, bands and saddle relaxed again in PBEsol, in our DFT code, with steps from PET-MAD (93 atoms): 272 s on 8 vCPUs (AMD EPYC).", "tighter PBEsol relaxations of the phases in our DFT code (93 atoms): 223 s on 8 vCPUs (AMD EPYC).", "PBEsol single points in our DFT code, with a search for lower electronic states (93 atoms): 74 s on 16 vCPUs (AMD EPYC).", "the phases, bands and saddle relaxed again in LDA, in our DFT code, with steps from PET-MAD (93 atoms): 283 s on 8 vCPUs (AMD EPYC).", "tighter LDA relaxations of the phases in our DFT code (93 atoms): 291 s on 8 vCPUs (Intel Xeon).", "LDA single points in our DFT code, with a search for lower electronic states (93 atoms): 46 s on 16 vCPUs (AMD EPYC).", "HSE06 single points in our DFT code, with a search for lower electronic states (93 atoms): 44 s on one H100.", "r²SCAN+rVV10 single points in our DFT code, with a search for lower electronic states (93 atoms): 97 s on 16 vCPUs (AMD EPYC)."]}